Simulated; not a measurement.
{"material": "amorphous Hf₆₃Al₃₇ oxide", "nominal_atomic_percent": {"Al": 13.14, "Hf": 22.38, "O": 64.48}, "how_its_cells_were_made": "The learned potential PET-MAD-S 1.6 cooled 6 melts of about 101 atoms (starting temperature 3900 to 4400 K) at 86 to 96 K/ps, with its pressure corrected to DFT's, to 45% of their starting temperature, and then to 300 K in a few ps. VASP, in r²SCAN+rVV10 without spin, then relaxed each glass's atoms and volume at 0 K. Springs kept the hot anions from pairing. So fast a quench leaves more disorder than a real glass has, and the composition may really crystallise or unmix.", "cell": "Number 2 of 6. One cell's values scatter about the glass's.", "atoms_in_the_cell": {"Al": 12, "Hf": 22, "O": 62}, "structure": {"method": "A learned potential's quench, last relaxed in r²SCAN+rVV10 by our DFT code.", "cubic_cell_side_angstrom": 10.422, "positions_angstrom": {"Al": [[7.81, 5.07, 9.45], [9.7, 10.31, 6.66], [2.08, 9.52, 6.27], [3.1, 3.54, 8.9], [9.06, 3.9, 3.44], [5.41, 7.07, 9.04], [6.8, 3.96, 5.61], [0.24, 7.57, 6.51], [6.39, 9.73, 3.12], [5.72, 2.7, 0.05], [8.08, 2.3, 8.18], [7.21, 1.05, 5.5]], "Hf": [[8.37, 1.41, 1.03], [1.28, 2.24, 5.34], [9.84, 4.73, 6.72], [3.82, 5.19, 6.35], [6.31, 9.6, 10.32], [1.4, 5.19, 4.0], [6.24, 5.95, 1.53], [0.69, 1.74, 8.68], [3.04, 0.36, 3.25], [7.02, 6.9, 4.97], [3.3, 5.11, 1.21], [3.47, 7.75, 3.4], [2.32, 6.87, 8.98], [4.36, 1.71, 6.67], [0.05, 6.38, 1.24], [5.6, 2.74, 3.22], [3.32, 10.32, 9.34], [8.85, 7.73, 8.97], [9.63, 9.46, 3.58], [0.97, 2.3, 1.44], [5.04, 8.76, 6.49], [1.02, 9.4, 0.85]], "O": [[4.02, 1.87, 2.61], [5.01, 4.43, 2.28], [4.12, 3.53, 10.37], [1.6, 3.08, 9.98], [8.65, 3.97, 8.38], [9.25, 1.06, 7.89], [3.11, 1.33, 5.21], [5.88, 0.33, 6.48], [4.42, 6.71, 2.0], [0.37, 8.89, 5.16], [5.17, 8.87, 8.76], [0.52, 3.08, 7.12], [10.1, 6.36, 7.87], [4.08, 6.19, 9.89], [2.99, 6.31, 4.82], [9.95, 0.18, 1.82], [2.87, 1.83, 8.24], [8.83, 6.04, 0.09], [9.4, 2.72, 2.19], [9.49, 8.7, 7.3], [1.96, 6.43, 2.48], [7.44, 2.52, 6.54], [0.31, 6.14, 5.46], [5.27, 7.83, 4.62], [7.45, 3.53, 3.99], [6.23, 7.63, 0.32], [7.33, 6.2, 3.06], [5.29, 2.89, 5.26], [7.23, 10.15, 1.6], [6.9, 8.14, 6.53], [9.97, 5.28, 2.82], [6.49, 0.86, 3.92], [6.63, 2.33, 1.55], [0.97, 0.51, 6.59], [2.47, 5.05, 7.99], [1.24, 10.38, 9.35], [10.27, 3.66, 4.73], [3.22, 9.22, 4.96], [2.2, 0.7, 1.14], [2.06, 9.06, 2.59], [4.69, 9.48, 2.71], [1.59, 5.75, 0.07], [1.77, 8.05, 7.27], [2.44, 3.91, 5.29], [1.93, 3.88, 2.29], [0.19, 7.92, 10.05], [4.49, 3.57, 7.59], [4.93, 0.81, 10.14], [7.11, 6.47, 8.62], [3.5, 10.08, 7.31], [10.14, 8.1, 2.18], [2.78, 8.59, 10.2], [5.7, 5.39, 5.6], [7.78, 8.74, 3.84], [1.15, 1.36, 3.52], [9.91, 1.9, 10.29], [8.12, 5.23, 5.85], [8.07, 9.46, 9.53], [7.17, 1.9, 9.61], [4.33, 6.95, 7.44], [8.85, 0.41, 5.21], [6.59, 4.45, 0.07]]}}, "density": {"method": "The volume that VASP's r²SCAN+rVV10 gave after the learned potential's quench.", "known_error": "It was 4% from the measured density (root mean square) in 45 oxide glasses and dense films.", "g_per_cm3": 7.69}, "thermal_conductivity": {"method": "Calculated by the harmonic theory of Allen and Feldman, in r²SCAN+rVV10 without spin, by our plane-wave PAW DFT code. That relaxed the cell's atoms again at its volume, to 0.003 eV/Å, and found its force constants by perturbation theory, at 500 eV and Γ. They were interpolated to 4×4×4 wavevectors, with the long-ranged forces of the Born charges. A mode's diffusivity sums its couplings to the others by the heat flux, and we gave that sum's delta function a Gaussian's standard deviation of 1.3 meV, which is four spacings of the lower half of the modes. The modes have Bose–Einstein statistics, and the structure is frozen at every temperature. Anharmonicity, the long free paths of sound waves, any electrons' heat and a film's interfaces are left out.", "known_error": "It usually reads low, and it failed its check on films. For about 55 bulk oxide glasses at room temperature, it gave a median 0.8 of the measured value, and 0.65 to 1.1 for eight in ten. About a quarter of those were measured as diffusivities, which we multiplied by our own heat capacities. For 19 oxide and nitride films the median was 0.8 too, but that range was 0.5 to 1.6, and it predicted the changes between one laboratory's films no better than assuming none. In–Zn and In–Ga–Zn oxides read 0.45 to 0.75, and no oxide of Hf or Zr could be checked. Other temperatures are nearly unchecked, and the cold values can be much lower still, as Si₃N₄'s was at 100 K.", "cautions": ["Some of these results are doubtful; see the notes after them."], "at_300_k_w_per_m_k": 0.864, "along_x_y_and_z_at_300_k_w_per_m_k": [0.837, 0.942, 0.812], "by_temperature_w_per_m_k": {"100 K": 0.378, "150 K": 0.548, "200 K": 0.684, "250 K": 0.787, "300 K": 0.864, "400 K": 0.962, "500 K": 1.02, "600 K": 1.05}, "notes_on_the_results": {"cautions": ["In this cell, some interpolated modes away from Γ are imaginary, and are left out."]}}, "dielectric_response": {"method": "Perturbation theory in r²SCAN+rVV10 by our DFT code, on a shifted 2×2×2 mesh, with the ions' part from the harmonic modes at Γ. One soft mode can dominate that part in a cell.", "known_error": "These weren't themselves checked against measurements. In 356 oxide cells both constants were a median 2% above those of a method in VASP, whose static constant erred by about 25% against measured oxides. That one was 1.6 to 1.8 times too high for five of nine films with much La or Zr, and only 0.4 to 0.6 of the four highest measured constants, those of Nb₂O₅, SrTa₂O₆, LaLuO₃ and a bismuth borate.", "electronic_dielectric_constant": 3.92, "static_dielectric_constant": 18.0, "mean_born_charges_e": {"Al": 2.97, "Hf": 4.87, "O": -2.3}}, "run_times": ["r²SCAN+rVV10 relaxation, perturbation theory with a field and Allen–Feldman sums in our DFT code (96 atoms): 565 s on 16 vCPUs (AMD EPYC)."]}